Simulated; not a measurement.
{"formula": "Er5Si4", "space_group": "Pnma", "property": "magnetic moments under pressure", "method": {"name": "r²SCAN, from cells of slightly less and more volume with the shape and atoms relaxed, at 0 K", "program": "our DFT code", "known_error": "In our tests of r²SCAN on three strongly magnetic metals, the net moment's fall with pressure was within 12% of the measured one in two of them, but three times too small in YFe₂, and in 29 crystals whose d ln m/d ln V was 1 or more, another meta-GGA found no magnetic order in half, and typically differed by a factor of two in the rest; none of those tests used our PAW files with 4f in the core."}, "notes": ["The remaining notes are on the crystal's structure and ground state.", "Er is calculated as trivalent, with its 4f electrons held in the core, so their moment and levels are left out. Its PAW file is pslibrary's, regenerated with an added f projector that was set by agreement with VASP."], "caution": "The crystal's structure or ground state is in some doubt; see the notes after the results.", "values": {"log_moment_slope_with_log_volume": null, "hydrostatic_bulk_modulus_GPa": 81.4}, "structure": {"cell": {"a": 7.345, "b": 14.392, "c": 7.592}, "sites": [["Er", "4c", 0.1469, 0.25, 0.0099], ["Er", "8d", 0.0289, 0.5988, 0.6828], ["Er", "8d", 0.1833, 0.6232, 0.1788], ["Si", "4c", 0.0189, 0.25, 0.6047], ["Si", "4c", 0.2659, 0.25, 0.3708], ["Si", "8d", 0.1458, 0.0404, 0.9721]], "relaxed_in": "r²SCAN", "starting_structure": "a measured one from the Crystallography Open Database"}, "ground_state": {"method": "r²SCAN", "program": "our DFT code", "energy_above_hull_meV_per_atom": 21, "magnetic_order_without_4f_moments": "ferromagnetic", "kind_of_order_is_decided_in_this_method": false}, "notes_on_the_results": {"notes": ["With 2% less and more volume (steps of 0.02 in ln V), and the shape and atoms relaxed, in the same magnetic order, the pressure changes by +1.71 and −1.54 GPa, which is a bulk modulus of 81.4 GPa. Each 1% of volume changes a by 0.43%, b by 0.31% and c by 0.26%.", "The remaining notes are on the crystal's structure and ground state.", "The magnetic order is undecided, since the lowest states are too close to rank with confidence. DFT often gives a metal weak moments, outside its 4f shells, that the real one lacks, so this one's may not be real. In the real crystal, ordered 4f spins can induce such weak moments, and set their order."]}, "run_times": {"this_property": ["Our DFT code, r²SCAN relaxation in a fixed cell, 6 runs (36 atoms, 120 k-points, spin-polarised): from 4.0 min (3 steps) to 13 min (5 steps) on 16 vCPUs, summing to 41 min."]}}